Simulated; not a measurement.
{"formula": "RbAg2AuS2", "space_group": "C2/m", "property": "relaxed structure and formation energy", "method": {"name": "r²SCAN+rVV10", "program": "dft"}, "notes": ["A learned potential took the relaxation's first steps, and DFT finished it. No distortion of lower symmetry was looked for, except any that an order of spins or orbitals brings, so the crystal may be unstable against one.", "The values with spin–orbit coupling rest on a further run, with no atom moved. All the others leave it out.", "The hull is built from a list of measured and predicted phases of these elements, in the same method. Most of those were relaxed by a learned potential and then loosely by DFT, which in a few left the potential's cell as it was.", "In our tests the cohesive energies of 22 transition metals missed by 0.4 eV per atom on average, and a compound carries its elements' errors in proportion.", "The formation energy is relative to bcc Rb, fcc Ag, fcc Au and orthorhombic S₈.", "Our list of phases has no other structure of this formula, so none was compared.", "r²SCAN+rVV10 puts Cu's and Ag's filled d levels too high, so such a compound's gap is typically 0.6 to 1.1 eV too narrow, and can close."], "structure": {"cell": {"a": 10.365, "b": 5.764, "c": 5.318, "beta": 91.91}, "sites": [["Rb", "2a", 0, 0, 0], ["Ag", "4f", 0.25, 0.25, 0.5], ["Au", "2d", 0, 0.5, 0.5], ["S", "4i", 0.3366, 0, 0.1873]], "relaxed_in": "r²SCAN+rVV10", "before_relaxation": {"source": "a guess, made by putting other elements into another crystal's structure, and relaxing or resizing it with learned potentials", "space_group": "C2/m", "cell": {"a": 10.436, "b": 5.801, "c": 5.638, "beta": 91.7}, "sites": [["Rb", "2a", 0, 0, 0], ["Ag", "4f", 0.25, 0.25, 0.5], ["Au", "2d", 0, 0.5, 0.5], ["S", "4i", 0.3379, 0, 0.2054]]}}, "values": {"formation_energy_eV_per_atom": -0.479, "energy_above_hull_meV_per_atom": 20, "cohesive_energy_eV_per_atom": 3.33, "band_gap_eV": 1.79, "gap_is_direct": false, "least_direct_gap_eV": 2.34, "density_g_per_cm3": 5.88, "volume_Å3_per_atom": 26.46, "magnetic_order": "none", "formation_energy_with_spin_orbit_eV_per_atom": -0.474, "band_gap_with_spin_orbit_eV": 1.71, "least_direct_gap_with_spin_orbit_eV": 2.24, "dimensions_of_bonding": 3, "is_polar": false, "nearest_neighbours_Å": {"Au–S": 2.33, "Ag–S": 2.4, "Rb–S": 3.5}, "neighbours": {"Rb": "6 S (4 at 3.50 and 2 at 3.60 Å)", "Ag": "2 S at 2.40 Å (180° apart), 2 Ag at 2.88 Å and 2 Au at 2.97 Å", "Au": "2 S at 2.33 Å (180° apart) and 4 Ag at 2.97 Å", "S": "1 Au at 2.33 Å, 2 Ag at 2.40 Å and 3 Rb (2 at 3.50 and 1 at 3.60 Å)"}, "shortest_distances_of_other_pairs_Å": {"Rb–Au": 3.92, "Rb–Ag": 3.92}, "lowest_mixture_of_other_formulas": [{"formula": "RbAg5S3", "space_group": "P-62c", "share_of_atoms": 0.577, "formation_energy_eV_per_atom": -0.38, "structure_is_from": "the Materials Project"}, {"formula": "Rb4Au6S5", "space_group": "P-62c", "share_of_atoms": 0.385, "formation_energy_eV_per_atom": -0.715, "structure_is_from": "the Materials Project"}, {"formula": "AgAuS", "space_group": "Cc", "share_of_atoms": 0.038, "formation_energy_eV_per_atom": -0.116, "structure_is_from": "our own calculations"}], "energy_above_that_mixture_meV_per_atom": 20}, "notes_on_the_results": {"notes": ["No moments survive from a start with parallel spins.", "The band gap is indirect, from the zone-boundary point k = (0, 0, 0.5) to a point near k = (0.04, 0, −0.11). The least direct gap lies at a point near k = (0, 0, 0.17). Here k is in the reciprocal axes of the conventional cell."], "on_the_method": {"known_error": "On compounds with a large volume per atom in our tests, it missed measured formation enthalpies by 0.06 eV per atom and volumes by 1.7% on average. Its competing phases and elements may have used any of our builds. Put on one zero, their energies agreed within 0.13 meV per atom in nine of ten, but about one magnetic run in fifty ended in another state."}}, "run_times": {"relaxation_and_ground_state": ["The learned potential PET-MAD, first guess at the structure, which DFT may not use (6 atoms): 15 s on 4 vCPUs (AMD EPYC).", "r²SCAN+rVV10 single point, 3 runs (6 atoms): from 7 s (48 k-points) to 10 s (256 k-points) on 4 vCPUs (Intel Xeon), summing to 25 s.", "r²SCAN+rVV10 relaxation, 2 runs (6 atoms): 6 s (72 k-points, 2 steps) and 11 s (50 k-points, 7 steps) on 4 vCPUs (Intel Xeon).", "r²SCAN+rVV10 single point with band energies, 4 runs (6 atoms, 72 k-points): from 7 s (bands at 26 k-points) to 10 s (bands at 116 k-points) on 4 vCPUs (Intel Xeon), summing to 33 s.", "r²SCAN+rVV10+SOC single point with band energies (6 atoms, 48 k-points, bands at 13 k-points): 7 s on 16 vCPUs (Intel Xeon).", "Together these used 7.9 vCPU-minutes."]}}